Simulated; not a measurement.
{"formula": "Sc6CoCu5", "space_group": "Immm", "property": "magnetic moments under pressure", "method": {"name": "r²SCAN, from cells of slightly less and more volume with the shape and atoms relaxed, at 0 K", "program": "dft", "known_error": "In our tests of r²SCAN on three strongly magnetic metals, the net moment's fall with pressure was within 12% of the measured one in two of them, but three times too small in YFe₂, and in 29 crystals whose d ln m/d ln V was 1 or more, another meta-GGA found no magnetic order in half, and typically differed by a factor of two in the rest."}, "notes": ["The remaining notes are on the crystal's structure and ground state.", "r²SCAN puts the magnetic metals Cr, Fe and Co too low in energy beside many of their compounds, so one that has been made can seem unstable, most of all where that element is among its competing phases.", "r²SCAN can give a metal moments that are too large, or that the real one lacks, and can choose the wrong order."], "structure": {"cell": {"a": 4.551, "b": 6.465, "c": 13.666}, "sites": [["Sc", "4g", 0, 0.2443, 0], ["Sc", "8l", 0, 0.2532, 0.3356], ["Co", "2b", 0, 0.5, 0.5], ["Cu", "2c", 0.5, 0.5, 0], ["Cu", "4i", 0, 0, 0.1645], ["Cu", "4j", 0.5, 0, 0.3343]], "relaxed_in": "r²SCAN", "starting_structure": "a calculated one from the Alexandria database"}, "values": {"log_moment_slope_with_log_volume": 1.89, "hydrostatic_bulk_modulus_GPa": 94.6}, "ground_state": {"method": "r²SCAN", "program": "dft", "energy_above_hull_meV_per_atom": 11, "magnetic_order": "antiferromagnetic"}, "notes_on_the_results": {"notes": ["With 2% less and more volume (steps of 0.02 in ln V), and the shape and atoms relaxed, in the same magnetic order, the pressure changes by +1.97 and −1.81 GPa, which is a bulk modulus of 94.6 GPa. Each 1% of volume changes a by 0.33%, b by 0.35% and c by 0.33%.", "The integral of the spin density's size, which is 0.21 μB per atom, changes by −3.94% when squeezed and by +3.64% when stretched, so d ln m/d ln V is 1.89."]}, "run_times": {"this_property": ["r²SCAN relaxation in a fixed cell, 7 runs (24 atoms, 288 k-points, spin-polarised): from 2.1 min (1 step) to 7.0 min (3 steps) on 16 vCPUs, summing to 32 min."]}}